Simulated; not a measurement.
{"material": "amorphous Ga₀.₆Ta₀.₄O₁.₆₃N₀.₁₈ on 4H-SiC", "family": "amorphous insulators on GaN and silicon carbide", "design": {"channel": "4H-SiC", "host": "Ga", "guest": "Ta", "share": 0.4, "nitrogen": 0.1}, "what": "one periodic stack of amorphous Ga₀.₆Ta₀.₄O₁.₆₃N₀.₁₈ and 4H-SiC(0001), with two interfaces", "formula": "Ga23Ta15C120H24N8O72Si120", "method": "Quenched from the melt with the learned potential PET-MAD, and partly relaxed in r²SCAN with the channel's inner planes held. The barriers use this stack's line-up, HSE06 edges for the channel, and dielectric-dependent PBE0 edges for the vibrating glass. The channel is two mirrored halves, whose backs are capped with hydrogen and face each other across a gap.", "check_against_measurements": {"summary": "Barriers for holes were compared with 18 photoemission values from three groups, mostly of simple oxides on GaN. A change of insulator within one group's values was 0.63 eV off, against 1.03 eV for predicting no change, but among the metal oxides alone it was hardly better than predicting no change. Barriers for electrons failed the same check (1.6 eV off, no better than no change), and oxynitrides, the interface's own dipole and the other properties are unchecked.", "properties": {"barrier for holes": {"bar": "missed, with an error in a change of 0.63 eV, where 0.5 was allowed and predicting no change gives 1.03", "least_change_taken_as_resolved": "0.65 eV"}}, "failed": {"barrier for electrons": "an error in a change of 1.63 eV, against a bar of 0.50 and 1.60 for predicting no change"}}, "known_limit": "Against 12 measured cases on GaN and SiC, ten of this method's conduction edges were within about 0.8 eV, as often high as low. MgO's was about 3 eV too low, and that of an oxide of Al and Ti 1.5 eV too high. So a change in the barrier for electrons between insulators was no better than predicting none.", "caveats": ["By our own rule, a cell is partly crystallised if its cations' strongest Bragg peak is over half a perfect crystal's. Glassy ones have 0.15 to 0.4 of it, and some lie between.", "The hybrid's gaps of these glasses can miss those of real films by about 2 eV either way. Silica's is 9.9 eV against a measured 8.9 (Afanas'ev and Stesmans, 2000), and MgO's barriers on GaN are 2.3 eV for holes and 0.1 for electrons, against a measured 1.2 and 2.8 (Supardan and colleagues, 2019)."], "quench_ps": 14.1, "partly_crystallised": false, "strongest_bragg_peak_of_the_cations": 0.227, "barriers_ev": {"electrons": 0.735, "holes": 1.378}, "r2scan_gap_at_one_k_point_ev": 2.117, "largest_force_left_ev_angstrom": 0.108, "structure_from_learned_potential": {"lattice_angstrom": [[9.228, 5.328, 0.0], [-9.228, 5.328, 0.0], [0.0, 0.0, 45.518]], "sites_fractional": [["Si", 0.0065, 0.5077, 0.603], ["Si", 0.1654, 0.8327, 0.6006], ["Si", 0.0071, 0.0028, 0.6034], ["Si", 0.1699, 0.3378, 0.6021], ["Si", 0.3365, 0.6752, 0.6023], ["Si", 0.3366, 0.1728, 0.6027], ["Si", 0.5032, 0.5056, 0.6024], ["Si", 0.6708, 0.8405, 0.6024], ["Si", 0.5067, 0.0051, 0.6029], ["Si", 0.6731, 0.3387, 0.6031], ["Si", 0.8348, 0.6738, 0.6022], ["Si", 0.8378, 0.1733, 0.6031], ["C", 0.1702, 0.6701, 0.5875], ["C", 0.3367, 0.0043, 0.5897], ["C", 0.1709, 0.1716, 0.5884], ["C", 0.3356, 0.5058, 0.5889], ["C", 0.5037, 0.8387, 0.5884], ["C", 0.5045, 0.3372, 0.5893], ["C", 0.6679, 0.6722, 0.5884], ["C", 0.8397, 0.0064, 0.5897], ["C", 0.6708, 0.1717, 0.5888], ["C", 0.8369, 0.5054, 0.5889], ["C", 0.0017, 0.8368, 0.5875], ["C", 0.0033, 0.3379, 0.5889], ["Si", 0.1669, 0.6668, 0.5465], ["Si", 0.3341, 0.001, 0.5472], ["Si", 0.1672, 0.1673, 0.547], ["Si", 0.3335, 0.5011, 0.5471], ["Si", 0.5005, 0.8341, 0.5469], ["Si", 0.5008, 0.3338, 0.5472], ["Si", 0.6667, 0.6676, 0.5469], ["Si", 0.8347, 0.0013, 0.5474], ["Si", 0.6674, 0.1676, 0.5471], ["Si", 0.8339, 0.5008, 0.5472], ["Si", 0.9999, 0.8338, 0.5466], ["Si", 0.0004, 0.3339, 0.5471], ["C", 0.1667, 0.5, 0.533], ["C", 0.3333, 0.8333, 0.533], ["C", 0.1667, 1.0, 0.533], ["C", 0.3333, 0.3333, 0.533], ["C", 0.5, 0.6667, 0.533], ["C", 0.5, 0.1667, 0.533], ["C", 0.6667, 0.5, 0.533], ["C", 0.8333, 0.8333, 0.533], ["C", 0.6667, 1.0, 0.533], ["C", 0.8333, 0.3333, 0.533], ["C", 0.0, 0.6667, 0.533], ["C", 0.0, 0.1667, 0.533], ["Si", 0.1667, 0.5, 0.4914], ["Si", 0.3333, 0.8333, 0.4914], ["Si", 0.1667, 1.0, 0.4914], ["Si", 0.3333, 0.3333, 0.4914], ["Si", 0.5, 0.6667, 0.4914], ["Si", 0.5, 0.1667, 0.4914], ["Si", 0.6667, 0.5, 0.4914], ["Si", 0.8333, 0.8333, 0.4914], ["Si", 0.6667, 1.0, 0.4914], ["Si", 0.8333, 0.3333, 0.4914], ["Si", 0.0, 0.6667, 0.4914], ["Si", 0.0, 0.1667, 0.4914], ["C", 0.1667, 0.6667, 0.4776], ["C", 0.3333, 0.0, 0.4776], ["C", 0.1667, 0.1667, 0.4776], ["C", 0.3333, 0.5, 0.4776], ["C", 0.5, 0.8333, 0.4776], ["C", 0.5, 0.3333, 0.4776], ["C", 0.6667, 0.6667, 0.4776], ["C", 0.8333, 0.0, 0.4776], ["C", 0.6667, 0.1667, 0.4776], ["C", 0.8333, 0.5, 0.4776], ["C", 0.0, 0.8333, 0.4776], ["C", 0.0, 0.3333, 0.4776], ["Si", 0.1667, 0.6667, 0.4361], ["Si", 0.3333, 0.0, 0.4361], ["Si", 0.1667, 0.1667, 0.4361], ["Si", 0.3333, 0.5, 0.4361], ["Si", 0.5, 0.8333, 0.4361], ["Si", 0.5, 0.3333, 0.4361], ["Si", 0.6667, 0.6667, 0.4361], ["Si", 0.8333, 0.0, 0.4361], ["Si", 0.6667, 0.1667, 0.4361], ["Si", 0.8333, 0.5, 0.4361], ["Si", 0.0, 0.8333, 0.4361], ["Si", 0.0, 0.3333, 0.4361], ["C", 1.0, 0.5, 0.4224], ["C", 0.1667, 0.8333, 0.4224], ["C", 0.0, 0.0, 0.4224], ["C", 0.1667, 0.3333, 0.4224], ["C", 0.3333, 0.6667, 0.4224], ["C", 0.3333, 0.1667, 0.4224], ["C", 0.5, 0.5, 0.4224], ["C", 0.6667, 0.8333, 0.4224], ["C", 0.5, 1.0, 0.4224], ["C", 0.6667, 0.3333, 0.4224], ["C", 0.8333, 0.6667, 0.4224], ["C", 0.8333, 0.1667, 0.4224], ["Si", 1.0, 0.5, 0.3808], ["Si", 0.1667, 0.8333, 0.3808], ["Si", 0.0, 0.0, 0.3808], ["Si", 0.1667, 0.3333, 0.3808], ["Si", 0.3333, 0.6667, 0.3808], ["Si", 0.3333, 0.1667, 0.3808], ["Si", 0.5, 0.5, 0.3808], ["Si", 0.6667, 0.8333, 0.3808], ["Si", 0.5, 1.0, 0.3808], ["Si", 0.6667, 0.3333, 0.3808], ["Si", 0.8333, 0.6667, 0.3808], ["Si", 0.8333, 0.1667, 0.3808], ["C", 0.1667, 0.6667, 0.3669], ["C", 0.3333, 0.0, 0.3669], ["C", 0.1667, 0.1667, 0.3669], ["C", 0.3333, 0.5, 0.3669], ["C", 0.5, 0.8333, 0.3669], ["C", 0.5, 0.3333, 0.3669], ["C", 0.6667, 0.6667, 0.3669], ["C", 0.8333, 0.0, 0.3669], ["C", 0.6667, 0.1667, 0.3669], ["C", 0.8333, 0.5, 0.3669], ["C", 0.0, 0.8333, 0.3669], ["C", 0.0, 0.3333, 0.3669], ["H", 0.1667, 0.6667, 0.3434], ["H", 0.3333, 0.0, 0.3434], ["H", 0.1667, 0.1667, 0.3434], ["H", 0.3333, 0.5, 0.3434], ["H", 0.5, 0.8333, 0.3434], ["H", 0.5, 0.3333, 0.3434], ["H", 0.6667, 0.6667, 0.3434], ["H", 0.8333, 0.0, 0.3434], ["H", 0.6667, 0.1667, 0.3434], ["H", 0.8333, 0.5, 0.3434], ["H", 0.0, 0.8333, 0.3434], ["H", 0.0, 0.3333, 0.3434], ["Si", 0.9994, 0.5035, 0.0013], ["Si", 0.1647, 0.8387, 0.9997], ["Si", 0.0008, 0.0023, 0.0003], ["Si", 0.1634, 0.3323, 0.0013], ["Si", 0.3299, 0.6687, 0.9994], ["Si", 0.3287, 0.169, 0.0003], ["Si", 0.5042, 0.5092, 0.9984], ["Si", 0.6652, 0.838, 0.0017], ["Si", 0.4944, 0.0042, 0.0004], ["Si", 0.6648, 0.337, 0.0014], ["Si", 0.8331, 0.6747, 0.9994], ["Si", 0.8314, 0.1682, 0.0019], ["C", 0.1648, 0.6705, 0.0135], ["C", 0.3301, 0.0034, 0.0144], ["C", 0.1647, 0.1679, 0.015], ["C", 0.3335, 0.5023, 0.0127], ["C", 0.497, 0.8369, 0.0134], ["C", 0.4982, 0.3379, 0.0126], ["C", 0.6669, 0.6715, 0.0143], ["C", 0.8336, 0.0032, 0.0139], ["C", 0.6643, 0.169, 0.0142], ["C", 0.8321, 0.5051, 0.0135], ["C", 0.9988, 0.8357, 0.0141], ["C", 0.9982, 0.3361, 0.0146], ["Si", 0.1664, 0.6675, 0.0552], ["Si", 0.3325, 0.0004, 0.0555], ["Si", 0.1664, 0.1664, 0.0558], ["Si", 0.3339, 0.5005, 0.0548], ["Si", 0.4991, 0.8338, 0.0552], ["Si", 0.4994, 0.3344, 0.055], ["Si", 0.6667, 0.6672, 0.0555], ["Si", 0.8337, 0.0004, 0.0556], ["Si", 0.666, 0.1668, 0.0557], ["Si", 0.8333, 0.5014, 0.0553], ["Si", 0.9998, 0.8336, 0.0554], ["Si", 0.9998, 0.3338, 0.0558], ["C", 0.1667, 0.5, 0.069], ["C", 0.3333, 0.8333, 0.069], ["C", 0.1667, 1.0, 0.069], ["C", 0.3333, 0.3333, 0.069], ["C", 0.5, 0.6667, 0.069], ["C", 0.5, 0.1667, 0.069], ["C", 0.6667, 0.5, 0.069], ["C", 0.8333, 0.8333, 0.069], ["C", 0.6667, 1.0, 0.069], ["C", 0.8333, 0.3333, 0.069], ["C", 0.0, 0.6667, 0.069], ["C", 0.0, 0.1667, 0.069], ["Si", 0.1667, 0.5, 0.1106], ["Si", 0.3333, 0.8333, 0.1106], ["Si", 0.1667, 1.0, 0.1106], ["Si", 0.3333, 0.3333, 0.1106], ["Si", 0.5, 0.6667, 0.1106], ["Si", 0.5, 0.1667, 0.1106], ["Si", 0.6667, 0.5, 0.1106], ["Si", 0.8333, 0.8333, 0.1106], ["Si", 0.6667, 1.0, 0.1106], ["Si", 0.8333, 0.3333, 0.1106], ["Si", 0.0, 0.6667, 0.1106], ["Si", 0.0, 0.1667, 0.1106], ["C", 0.1667, 0.6667, 0.1245], ["C", 0.3333, 0.0, 0.1245], ["C", 0.1667, 0.1667, 0.1245], ["C", 0.3333, 0.5, 0.1245], ["C", 0.5, 0.8333, 0.1245], ["C", 0.5, 0.3333, 0.1245], ["C", 0.6667, 0.6667, 0.1245], ["C", 0.8333, 0.0, 0.1245], ["C", 0.6667, 0.1667, 0.1245], ["C", 0.8333, 0.5, 0.1245], ["C", 0.0, 0.8333, 0.1245], ["C", 0.0, 0.3333, 0.1245], ["Si", 0.1667, 0.6667, 0.166], ["Si", 0.3333, 0.0, 0.166], ["Si", 0.1667, 0.1667, 0.166], ["Si", 0.3333, 0.5, 0.166], ["Si", 0.5, 0.8333, 0.166], ["Si", 0.5, 0.3333, 0.166], ["Si", 0.6667, 0.6667, 0.166], ["Si", 0.8333, 0.0, 0.166], ["Si", 0.6667, 0.1667, 0.166], ["Si", 0.8333, 0.5, 0.166], ["Si", 0.0, 0.8333, 0.166], ["Si", 0.0, 0.3333, 0.166], ["C", 1.0, 0.5, 0.1797], ["C", 0.1667, 0.8333, 0.1797], ["C", 0.0, 0.0, 0.1797], ["C", 0.1667, 0.3333, 0.1797], ["C", 0.3333, 0.6667, 0.1797], ["C", 0.3333, 0.1667, 0.1797], ["C", 0.5, 0.5, 0.1797], ["C", 0.6667, 0.8333, 0.1797], ["C", 0.5, 1.0, 0.1797], ["C", 0.6667, 0.3333, 0.1797], ["C", 0.8333, 0.6667, 0.1797], ["C", 0.8333, 0.1667, 0.1797], ["Si", 1.0, 0.5, 0.2213], ["Si", 0.1667, 0.8333, 0.2213], ["Si", 0.0, 0.0, 0.2213], ["Si", 0.1667, 0.3333, 0.2213], ["Si", 0.3333, 0.6667, 0.2213], ["Si", 0.3333, 0.1667, 0.2213], ["Si", 0.5, 0.5, 0.2213], ["Si", 0.6667, 0.8333, 0.2213], ["Si", 0.5, 1.0, 0.2213], ["Si", 0.6667, 0.3333, 0.2213], ["Si", 0.8333, 0.6667, 0.2213], ["Si", 0.8333, 0.1667, 0.2213], ["C", 0.1667, 0.6667, 0.2351], ["C", 0.3333, 0.0, 0.2351], ["C", 0.1667, 0.1667, 0.2351], ["C", 0.3333, 0.5, 0.2351], ["C", 0.5, 0.8333, 0.2351], ["C", 0.5, 0.3333, 0.2351], ["C", 0.6667, 0.6667, 0.2351], ["C", 0.8333, 0.0, 0.2351], ["C", 0.6667, 0.1667, 0.2351], ["C", 0.8333, 0.5, 0.2351], ["C", 0.0, 0.8333, 0.2351], ["C", 0.0, 0.3333, 0.2351], ["H", 0.1667, 0.6667, 0.2586], ["H", 0.3333, 0.0, 0.2586], ["H", 0.1667, 0.1667, 0.2586], ["H", 0.3333, 0.5, 0.2586], ["H", 0.5, 0.8333, 0.2586], ["H", 0.5, 0.3333, 0.2586], ["H", 0.6667, 0.6667, 0.2586], ["H", 0.8333, 0.0, 0.2586], ["H", 0.6667, 0.1667, 0.2586], ["H", 0.8333, 0.5, 0.2586], ["H", 0.0, 0.8333, 0.2586], ["H", 0.0, 0.3333, 0.2586], ["O", 0.1616, 0.0839, 0.693], ["O", 0.5097, 0.4532, 0.8795], ["Ga", 0.5982, 0.4315, 0.7212], ["O", 0.9837, 0.1304, 0.9143], ["Ta", 0.8289, 0.3309, 0.946], ["O", 0.8642, 0.8863, 0.6931], ["O", 0.887, 0.1752, 0.8594], ["Ga", 0.1593, 0.9827, 0.8428], ["O", 0.6894, 0.3404, 0.6402], ["O", 0.3647, 0.874, 0.7779], ["Ta", 0.3481, 0.0213, 0.9351], ["N", 0.3535, 0.3985, 0.6975], ["O", 0.8243, 0.3306, 0.9066], ["O", 0.0129, 0.6666, 0.6865], ["Ta", 0.0589, 0.244, 0.7708], ["O", 0.8392, 0.3589, 0.6878], ["O", 0.3166, 0.0394, 0.737], ["O", 0.3282, 0.1776, 0.6399], ["N", 0.5095, 0.7044, 0.9109], ["Ga", 0.1783, 0.9948, 0.6585], ["Ga", 0.6914, 0.1876, 0.664], ["O", 0.5499, 0.7743, 0.7994], ["O", 0.1582, 0.8177, 0.8578], ["O", 0.1664, 0.0118, 0.9206], ["Ga", 0.3217, 0.2236, 0.7202], ["O", 0.8115, 0.7787, 0.8095], ["Ga", 0.4225, 0.3432, 0.7891], ["O", 0.9868, 0.4872, 0.9645], ["O", 0.9836, 0.3254, 0.7461], ["Ta", 0.846, 0.5343, 0.664], ["O", 0.1651, 0.8535, 0.9638], ["O", 0.3387, 0.7008, 0.6386], ["O", 0.5802, 0.5977, 0.7337], ["O", 0.6336, 0.2542, 0.8573], ["Ga", 0.3083, 0.0138, 0.7762], ["O", 0.3456, 0.1211, 0.8565], ["O", 0.6863, 0.9961, 0.8954], ["Ga", 0.5504, 0.8396, 0.8742], ["O", 0.4434, 0.6608, 0.8519], ["N", 0.8247, 0.6728, 0.6396], ["Ta", 0.1527, 0.184, 0.9358], ["O", 0.4791, 0.9316, 0.8426], ["O", 0.6644, 0.8407, 0.9654], ["O", 0.4558, 0.3276, 0.7513], ["Ga", 0.3476, 0.7073, 0.9267], ["O", 0.3612, 0.747, 0.6941], ["Ga", 0.74, 0.7513, 0.6656], ["O", 0.5349, 0.5408, 0.9627], ["O", 0.9728, 0.0993, 0.8051], ["Ta", 0.194, 0.6997, 0.669], ["O", 0.8436, 0.1923, 0.6398], ["Ta", 0.4306, 0.5926, 0.7128], ["Ta", 0.9536, 0.9225, 0.7857], ["Ga", 0.0295, 0.521, 0.817], ["O", 0.4947, 0.2407, 0.6998], ["O", 0.0037, 0.3443, 0.8055], ["O", 0.1374, 0.5024, 0.689], ["Ta", 0.6507, 0.7095, 0.9368], ["O", 0.5427, 0.4969, 0.8133], ["O", 0.2197, 0.5839, 0.8972], ["Ga", 0.8255, 0.311, 0.8661], ["O", 0.6717, 0.85, 0.6385], ["N", 0.1383, 0.961, 0.8005], ["O", 0.0246, 0.9975, 0.6387], ["Ga", 0.9962, 0.8315, 0.938], ["N", 0.9718, 0.5004, 0.8572], ["O", 0.1574, 0.8235, 0.6365], ["O", 0.2779, 0.918, 0.6806], ["O", 0.7146, 0.8299, 0.8581], ["Ga", 0.4887, 0.2754, 0.879], ["O", 0.9142, 0.0351, 0.7534], ["Ga", 0.3456, 0.3541, 0.6583], ["O", 0.6766, 0.3379, 0.9646], ["Ta", 0.0938, 0.6595, 0.8821], ["O", 0.219, 0.6382, 0.8052], ["O", 0.0174, 0.004, 0.8615], ["O", 0.1722, 0.3377, 0.639], ["O", 0.8307, 0.8315, 0.9155], ["O", 0.3177, 0.6628, 0.9645], ["Ga", 0.9927, 0.4483, 0.7174], ["O", 0.4477, 0.1712, 0.7995], ["Ga", 0.5254, 0.8588, 0.6656], ["O", 0.8262, 0.1748, 0.9652], ["Ga", 0.489, 0.1093, 0.8342], ["N", 0.0667, 0.6155, 0.7438], ["O", 0.4954, 0.4993, 0.638], ["Ga", 0.4308, 0.0437, 0.7048], ["N", 0.0194, 0.5177, 0.6407], ["Ta", 0.9867, 0.0617, 0.71], ["O", 0.9126, 0.5773, 0.799], ["O", 0.1552, 0.1957, 0.7403], ["Ga", 0.0199, 0.3496, 0.6606], ["Ga", 0.3968, 0.797, 0.8126], ["O", 0.3149, 0.1641, 0.9642], ["O", 0.7113, 0.541, 0.6893], ["Ga", 0.0513, 0.248, 0.834], ["Ta", 0.6168, 0.689, 0.8242], ["O", 0.5752, 0.7299, 0.6844], ["O", 0.4774, 0.0153, 0.9648], ["N", 0.2127, 0.3505, 0.8559], ["O", 0.7542, 0.4475, 0.743], ["O", 0.9715, 0.2009, 0.6904], ["O", 0.8346, 0.694, 0.9633], ["O", 0.5953, 0.0354, 0.6915], ["O", 0.4751, 0.1812, 0.9138], ["O", 0.3304, 0.5952, 0.747], ["O", 0.2397, 0.3223, 0.7914], ["Ta", 0.863, 0.0033, 0.883], ["Ta", 0.9034, 0.6106, 0.7594], ["O", 0.0002, 0.6882, 0.9133], ["O", 0.9286, 0.7994, 0.7532], ["O", 0.1445, 0.3056, 0.9661], ["O", 0.5298, 0.0125, 0.6389], ["Ta", 0.3426, 0.4821, 0.88], ["Ga", 0.2417, 0.6833, 0.7626], ["O", 0.3299, 0.8621, 0.9137], ["O", 0.01, 0.0032, 0.9646], ["O", 0.2803, 0.3459, 0.9151]]}, "structure_after_r2scan": {"lattice_angstrom": [[9.228, 5.328, 0.0], [-9.228, 5.328, 0.0], [0.0, 0.0, 45.518]], "sites_fractional": [["Si", 0.0055, 0.5029, 0.6025], ["Si", 0.1637, 0.8274, 0.6003], ["Si", 0.0062, 0.9983, 0.6029], ["Si", 0.1684, 0.3332, 0.6015], ["Si", 0.3357, 0.6713, 0.6019], ["Si", 0.3348, 0.1674, 0.6021], ["Si", 0.5006, 0.5002, 0.6021], ["Si", 0.6689, 0.8362, 0.6017], ["Si", 0.5055, 0.0014, 0.6023], ["Si", 0.6716, 0.3335, 0.6026], ["Si", 0.8326, 0.6677, 0.6021], ["Si", 0.8361, 0.168, 0.6021], ["C", 0.1693, 0.6661, 0.5872], ["C", 0.3348, 0.9995, 0.5895], ["C", 0.1695, 0.1677, 0.588], ["C", 0.3341, 0.5021, 0.5886], ["C", 0.5025, 0.835, 0.588], ["C", 0.5033, 0.333, 0.589], ["C", 0.6663, 0.6679, 0.5883], ["C", 0.8382, 0.0017, 0.5892], ["C", 0.6695, 0.1676, 0.5882], ["C", 0.8358, 0.501, 0.5888], ["C", 0.9999, 0.8318, 0.5873], ["C", 0.0021, 0.3338, 0.5885], ["Si", 0.1668, 0.6661, 0.5464], ["Si", 0.3337, 0.0001, 0.5472], ["Si", 0.1669, 0.1666, 0.5468], ["Si", 0.3333, 0.5006, 0.547], ["Si", 0.5003, 0.8334, 0.5467], ["Si", 0.5007, 0.3331, 0.5472], ["Si", 0.6664, 0.6668, 0.5469], ["Si", 0.8346, 0.0004, 0.5473], ["Si", 0.6671, 0.1669, 0.5469], ["Si", 0.8338, 0.5002, 0.5472], ["Si", 0.9994, 0.8328, 0.5465], ["Si", 0.0003, 0.3333, 0.5469], ["C", 0.1667, 0.5, 0.533], ["C", 0.3333, 0.8333, 0.533], ["C", 0.1667, 1.0, 0.533], ["C", 0.3333, 0.3333, 0.533], ["C", 0.5, 0.6667, 0.533], ["C", 0.5, 0.1667, 0.533], ["C", 0.6667, 0.5, 0.533], ["C", 0.8333, 0.8333, 0.533], ["C", 0.6667, 1.0, 0.533], ["C", 0.8333, 0.3333, 0.533], ["C", 0.0, 0.6667, 0.533], ["C", 0.0, 0.1667, 0.533], ["Si", 0.1667, 0.5, 0.4914], ["Si", 0.3333, 0.8333, 0.4914], ["Si", 0.1667, 1.0, 0.4914], ["Si", 0.3333, 0.3333, 0.4914], ["Si", 0.5, 0.6667, 0.4914], ["Si", 0.5, 0.1667, 0.4914], ["Si", 0.6667, 0.5, 0.4914], ["Si", 0.8333, 0.8333, 0.4914], ["Si", 0.6667, 1.0, 0.4914], ["Si", 0.8333, 0.3333, 0.4914], ["Si", 0.0, 0.6667, 0.4914], ["Si", 0.0, 0.1667, 0.4914], ["C", 0.1667, 0.6667, 0.4776], ["C", 0.3333, 0.0, 0.4776], ["C", 0.1667, 0.1667, 0.4776], ["C", 0.3333, 0.5, 0.4776], ["C", 0.5, 0.8333, 0.4776], ["C", 0.5, 0.3333, 0.4776], ["C", 0.6667, 0.6667, 0.4776], ["C", 0.8333, 0.0, 0.4776], ["C", 0.6667, 0.1667, 0.4776], ["C", 0.8333, 0.5, 0.4776], ["C", 0.0, 0.8333, 0.4776], ["C", 0.0, 0.3333, 0.4776], ["Si", 0.1667, 0.6667, 0.4361], ["Si", 0.3333, 0.0, 0.4361], ["Si", 0.1667, 0.1667, 0.4361], ["Si", 0.3333, 0.5, 0.4361], ["Si", 0.5, 0.8333, 0.4361], ["Si", 0.5, 0.3333, 0.4361], ["Si", 0.6667, 0.6667, 0.4361], ["Si", 0.8333, 0.0, 0.4361], ["Si", 0.6667, 0.1667, 0.4361], ["Si", 0.8333, 0.5, 0.4361], ["Si", 0.0, 0.8333, 0.4361], ["Si", 0.0, 0.3333, 0.4361], ["C", 1.0, 0.5, 0.4224], ["C", 0.1667, 0.8333, 0.4224], ["C", 0.0, 0.0, 0.4224], ["C", 0.1667, 0.3333, 0.4224], ["C", 0.3333, 0.6667, 0.4224], ["C", 0.3333, 0.1667, 0.4224], ["C", 0.5, 0.5, 0.4224], ["C", 0.6667, 0.8333, 0.4224], ["C", 0.5, 1.0, 0.4224], ["C", 0.6667, 0.3333, 0.4224], ["C", 0.8333, 0.6667, 0.4224], ["C", 0.8333, 0.1667, 0.4224], ["Si", 1.0, 0.5, 0.3808], ["Si", 0.1667, 0.8333, 0.3808], ["Si", 0.0, 0.0, 0.3808], ["Si", 0.1667, 0.3333, 0.3808], ["Si", 0.3333, 0.6667, 0.3808], ["Si", 0.3333, 0.1667, 0.3808], ["Si", 0.5, 0.5, 0.3808], ["Si", 0.6667, 0.8333, 0.3808], ["Si", 0.5, 1.0, 0.3808], ["Si", 0.6667, 0.3333, 0.3808], ["Si", 0.8333, 0.6667, 0.3808], ["Si", 0.8333, 0.1667, 0.3808], ["C", 0.1667, 0.6667, 0.3669], ["C", 0.3333, 0.0, 0.3669], ["C", 0.1667, 0.1667, 0.3669], ["C", 0.3333, 0.5, 0.3669], ["C", 0.5, 0.8333, 0.3669], ["C", 0.5, 0.3333, 0.3669], ["C", 0.6667, 0.6667, 0.3669], ["C", 0.8333, 0.0, 0.3669], ["C", 0.6667, 0.1667, 0.3669], ["C", 0.8333, 0.5, 0.3669], ["C", 0.0, 0.8333, 0.3669], ["C", 0.0, 0.3333, 0.3669], ["H", 0.1667, 0.6667, 0.3434], ["H", 0.3333, 0.0, 0.3434], ["H", 0.1667, 0.1667, 0.3434], ["H", 0.3333, 0.5, 0.3434], ["H", 0.5, 0.8333, 0.3434], ["H", 0.5, 0.3333, 0.3434], ["H", 0.6667, 0.6667, 0.3434], ["H", 0.8333, 0.0, 0.3434], ["H", 0.6667, 0.1667, 0.3434], ["H", 0.8333, 0.5, 0.3434], ["H", 0.0, 0.8333, 0.3434], ["H", 0.0, 0.3333, 0.3434], ["Si", 0.9989, 0.4991, 0.0008], ["Si", 0.1633, 0.8327, 0.9998], ["Si", 0.9991, 0.9973, 0.0003], ["Si", 0.1623, 0.3273, 0.0005], ["Si", 0.3292, 0.6636, 0.9991], ["Si", 0.3274, 0.1633, 0.9999], ["Si", 0.5027, 0.5037, 0.9986], ["Si", 0.6638, 0.8338, 0.0012], ["Si", 0.4933, 0.9987, 0.0003], ["Si", 0.6634, 0.3323, 0.0009], ["Si", 0.8321, 0.6691, 0.9996], ["Si", 0.8305, 0.1641, 0.0017], ["C", 0.1644, 0.6659, 0.0133], ["C", 0.3291, 0.9988, 0.0143], ["C", 0.1641, 0.164, 0.0147], ["C", 0.332, 0.4975, 0.0125], ["C", 0.4962, 0.8325, 0.0133], ["C", 0.4969, 0.333, 0.0123], ["C", 0.6659, 0.6678, 0.0141], ["C", 0.8321, 0.9991, 0.0137], ["C", 0.663, 0.1648, 0.014], ["C", 0.8313, 0.5005, 0.0133], ["C", 0.9978, 0.8313, 0.0142], ["C", 0.998, 0.3322, 0.0142], ["Si", 0.1662, 0.6666, 0.0551], ["Si", 0.3321, 0.9996, 0.0554], ["Si", 0.1664, 0.1659, 0.0556], ["Si", 0.3334, 0.4994, 0.0547], ["Si", 0.4989, 0.833, 0.0551], ["Si", 0.4991, 0.3333, 0.0548], ["Si", 0.6666, 0.6667, 0.0554], ["Si", 0.8334, 0.9998, 0.0555], ["Si", 0.6657, 0.1661, 0.0555], ["Si", 0.8331, 0.5005, 0.0552], ["Si", 0.9997, 0.8329, 0.0553], ["Si", 0.9999, 0.3332, 0.0556], ["C", 0.1667, 0.5, 0.069], ["C", 0.3333, 0.8333, 0.069], ["C", 0.1667, 1.0, 0.069], ["C", 0.3333, 0.3333, 0.069], ["C", 0.5, 0.6667, 0.069], ["C", 0.5, 0.1667, 0.069], ["C", 0.6667, 0.5, 0.069], ["C", 0.8333, 0.8333, 0.069], ["C", 0.6667, 1.0, 0.069], ["C", 0.8333, 0.3333, 0.069], ["C", 0.0, 0.6667, 0.069], ["C", 0.0, 0.1667, 0.069], ["Si", 0.1667, 0.5, 0.1106], ["Si", 0.3333, 0.8333, 0.1106], ["Si", 0.1667, 1.0, 0.1106], ["Si", 0.3333, 0.3333, 0.1106], ["Si", 0.5, 0.6667, 0.1106], ["Si", 0.5, 0.1667, 0.1106], ["Si", 0.6667, 0.5, 0.1106], ["Si", 0.8333, 0.8333, 0.1106], ["Si", 0.6667, 1.0, 0.1106], ["Si", 0.8333, 0.3333, 0.1106], ["Si", 0.0, 0.6667, 0.1106], ["Si", 0.0, 0.1667, 0.1106], ["C", 0.1667, 0.6667, 0.1245], ["C", 0.3333, 0.0, 0.1245], ["C", 0.1667, 0.1667, 0.1245], ["C", 0.3333, 0.5, 0.1245], ["C", 0.5, 0.8333, 0.1245], ["C", 0.5, 0.3333, 0.1245], ["C", 0.6667, 0.6667, 0.1245], ["C", 0.8333, 0.0, 0.1245], ["C", 0.6667, 0.1667, 0.1245], ["C", 0.8333, 0.5, 0.1245], ["C", 0.0, 0.8333, 0.1245], ["C", 0.0, 0.3333, 0.1245], ["Si", 0.1667, 0.6667, 0.166], ["Si", 0.3333, 0.0, 0.166], ["Si", 0.1667, 0.1667, 0.166], ["Si", 0.3333, 0.5, 0.166], ["Si", 0.5, 0.8333, 0.166], ["Si", 0.5, 0.3333, 0.166], ["Si", 0.6667, 0.6667, 0.166], ["Si", 0.8333, 0.0, 0.166], ["Si", 0.6667, 0.1667, 0.166], ["Si", 0.8333, 0.5, 0.166], ["Si", 0.0, 0.8333, 0.166], ["Si", 0.0, 0.3333, 0.166], ["C", 1.0, 0.5, 0.1797], ["C", 0.1667, 0.8333, 0.1797], ["C", 0.0, 0.0, 0.1797], ["C", 0.1667, 0.3333, 0.1797], ["C", 0.3333, 0.6667, 0.1797], ["C", 0.3333, 0.1667, 0.1797], ["C", 0.5, 0.5, 0.1797], ["C", 0.6667, 0.8333, 0.1797], ["C", 0.5, 1.0, 0.1797], ["C", 0.6667, 0.3333, 0.1797], ["C", 0.8333, 0.6667, 0.1797], ["C", 0.8333, 0.1667, 0.1797], ["Si", 1.0, 0.5, 0.2213], ["Si", 0.1667, 0.8333, 0.2213], ["Si", 0.0, 0.0, 0.2213], ["Si", 0.1667, 0.3333, 0.2213], ["Si", 0.3333, 0.6667, 0.2213], ["Si", 0.3333, 0.1667, 0.2213], ["Si", 0.5, 0.5, 0.2213], ["Si", 0.6667, 0.8333, 0.2213], ["Si", 0.5, 1.0, 0.2213], ["Si", 0.6667, 0.3333, 0.2213], ["Si", 0.8333, 0.6667, 0.2213], ["Si", 0.8333, 0.1667, 0.2213], ["C", 0.1667, 0.6667, 0.2351], ["C", 0.3333, 0.0, 0.2351], ["C", 0.1667, 0.1667, 0.2351], ["C", 0.3333, 0.5, 0.2351], ["C", 0.5, 0.8333, 0.2351], ["C", 0.5, 0.3333, 0.2351], ["C", 0.6667, 0.6667, 0.2351], ["C", 0.8333, 0.0, 0.2351], ["C", 0.6667, 0.1667, 0.2351], ["C", 0.8333, 0.5, 0.2351], ["C", 0.0, 0.8333, 0.2351], ["C", 0.0, 0.3333, 0.2351], ["H", 0.1667, 0.6667, 0.2586], ["H", 0.3333, 0.0, 0.2586], ["H", 0.1667, 0.1667, 0.2586], ["H", 0.3333, 0.5, 0.2586], ["H", 0.5, 0.8333, 0.2586], ["H", 0.5, 0.3333, 0.2586], ["H", 0.6667, 0.6667, 0.2586], ["H", 0.8333, 0.0, 0.2586], ["H", 0.6667, 0.1667, 0.2586], ["H", 0.8333, 0.5, 0.2586], ["H", 0.0, 0.8333, 0.2586], ["H", 0.0, 0.3333, 0.2586], ["O", 0.1588, 0.0631, 0.6924], ["O", 0.5049, 0.4242, 0.8767], ["Ga", 0.5951, 0.4024, 0.7228], ["O", 0.9837, 0.1112, 0.9131], ["Ta", 0.827, 0.3248, 0.9459], ["O", 0.8607, 0.8713, 0.692], ["O", 0.8836, 0.146, 0.8585], ["Ga", 0.1549, 0.9507, 0.8422], ["O", 0.6892, 0.3308, 0.6394], ["O", 0.3599, 0.8373, 0.7769], ["Ta", 0.3427, 0.001, 0.9351], ["N", 0.3533, 0.3776, 0.6969], ["O", 0.8173, 0.3083, 0.9066], ["O", 0.011, 0.6557, 0.6863], ["Ta", 0.0502, 0.2071, 0.7712], ["O", 0.8422, 0.3384, 0.686], ["O", 0.31, 0.0095, 0.7368], ["O", 0.3253, 0.1676, 0.6391], ["N", 0.5094, 0.6852, 0.9106], ["Ga", 0.1775, 0.9816, 0.6574], ["Ga", 0.6846, 0.1703, 0.6629], ["O", 0.5462, 0.7332, 0.7987], ["O", 0.1525, 0.7843, 0.8568], ["O", 0.1598, 0.9911, 0.9205], ["Ga", 0.318, 0.2009, 0.7194], ["O", 0.8047, 0.7389, 0.8093], ["Ga", 0.4148, 0.3027, 0.7896], ["O", 0.986, 0.4822, 0.964], ["O", 0.9695, 0.2823, 0.7457], ["Ta", 0.8425, 0.521, 0.6642], ["O", 0.1607, 0.8397, 0.9636], ["O", 0.3385, 0.6955, 0.6382], ["O", 0.5823, 0.5739, 0.733], ["O", 0.6308, 0.2237, 0.8562], ["Ga", 0.3035, 0.9772, 0.7757], ["O", 0.3427, 0.09, 0.8548], ["O", 0.6847, 0.9711, 0.8937], ["Ga", 0.5496, 0.8096, 0.8734], ["O", 0.4397, 0.6306, 0.8515], ["N", 0.8175, 0.6577, 0.6397], ["Ta", 0.1475, 0.1657, 0.9365], ["O", 0.4797, 0.8993, 0.8411], ["O", 0.6627, 0.8344, 0.9647], ["O", 0.4471, 0.3016, 0.7512], ["Ga", 0.3464, 0.6875, 0.926], ["O", 0.357, 0.7282, 0.6944], ["Ga", 0.7385, 0.7466, 0.6636], ["O", 0.5329, 0.5306, 0.9628], ["O", 0.9596, 0.0596, 0.8047], ["Ta", 0.1892, 0.6852, 0.6694], ["O", 0.8406, 0.1823, 0.6386], ["Ta", 0.433, 0.5701, 0.7125], ["Ta", 0.9468, 0.8846, 0.7856], ["Ga", 0.0314, 0.4867, 0.8181], ["O", 0.4909, 0.215, 0.7001], ["O", 0.0037, 0.3111, 0.8053], ["O", 0.134, 0.4851, 0.6882], ["Ta", 0.6507, 0.6981, 0.9378], ["O", 0.5371, 0.46, 0.8126], ["O", 0.2191, 0.5613, 0.8968], ["Ga", 0.8219, 0.2799, 0.8664], ["O", 0.6682, 0.8431, 0.6379], ["N", 0.1339, 0.9266, 0.7998], ["O", 0.0241, 0.9891, 0.638], ["Ga", 0.9942, 0.8111, 0.9376], ["N", 0.9709, 0.4695, 0.8579], ["O", 0.1503, 0.8108, 0.636], ["O", 0.2803, 0.9032, 0.6792], ["O", 0.7138, 0.8001, 0.8578], ["Ga", 0.4843, 0.2463, 0.877], ["O", 0.9154, 0.0008, 0.7532], ["Ga", 0.3405, 0.3419, 0.6573], ["O", 0.6736, 0.3315, 0.964], ["Ta", 0.0882, 0.6316, 0.8825], ["O", 0.2179, 0.6018, 0.8045], ["O", 0.016, 0.981, 0.86], ["O", 0.1694, 0.3298, 0.6382], ["O", 0.8296, 0.8114, 0.9152], ["O", 0.3184, 0.6544, 0.9642], ["Ga", 0.9904, 0.4118, 0.7172], ["O", 0.4463, 0.1349, 0.7984], ["Ga", 0.5169, 0.8399, 0.6653], ["O", 0.8247, 0.1698, 0.9649], ["Ga", 0.4872, 0.0752, 0.8335], ["N", 0.0576, 0.5767, 0.7432], ["O", 0.4897, 0.4899, 0.6374], ["Ga", 0.4286, 0.0187, 0.7053], ["N", 0.018, 0.5082, 0.6402], ["Ta", 0.9859, 0.0451, 0.7092], ["O", 0.9136, 0.5413, 0.8], ["O", 0.152, 0.1777, 0.7389], ["Ga", 0.013, 0.3363, 0.6597], ["Ga", 0.3964, 0.7615, 0.8115], ["O", 0.3113, 0.1509, 0.9637], ["O", 0.7075, 0.5052, 0.6907], ["Ga", 0.049, 0.2087, 0.8336], ["Ta", 0.6113, 0.6504, 0.8247], ["O", 0.5687, 0.7066, 0.683], ["O", 0.4753, 0.0035, 0.9645], ["N", 0.2078, 0.3255, 0.8556], ["O", 0.7455, 0.41, 0.7448], ["O", 0.9741, 0.1843, 0.6889], ["O", 0.8324, 0.6827, 0.9632], ["O", 0.5932, 0.015, 0.6905], ["O", 0.4662, 0.1567, 0.9125], ["O", 0.3229, 0.5597, 0.746], ["O", 0.2289, 0.2708, 0.7929], ["Ta", 0.8609, 0.9773, 0.8826], ["Ta", 0.8971, 0.572, 0.7607], ["O", 0.9923, 0.6626, 0.913], ["O", 0.9251, 0.7614, 0.7536], ["O", 0.1434, 0.2974, 0.9652], ["O", 0.5296, 0.0068, 0.6382], ["Ta", 0.3385, 0.4535, 0.8797], ["Ga", 0.2334, 0.6454, 0.7622], ["O", 0.3227, 0.8406, 0.9137], ["O", 0.0058, 0.993, 0.9646], ["O", 0.2802, 0.321, 0.9147]]}, "definitions": "The barrier for holes is the channel's valence edge less the insulator's, and that for electrons is the insulator's conduction edge less the channel's. By our own rule, the glass's valence edge passes over one filled level for every 20 anions, which in oxides usually puts it 0.2 to 0.7 eV under the highest, and with nitrogen can put it further. Its conduction edge passes over up to as many empty levels that are spread over fewer than ten atoms.", "run_times": ["r²SCAN and HSE06 on the channel's crystal (8 atoms): 8 s on 16 vCPUs (Intel Xeon).", "melt, quench and vibrations of the glass with PET-MAD, 6 runs (112 atoms): 1,549 to 3,136 s each on 4 vCPUs (AMD EPYC).", "r²SCAN relaxation of the glass in the DFT code, 6 runs (112 atoms): 292 to 611 s each on 16 vCPUs (Intel Xeon).", "levels of the glass in the DFT code, once with HSE06 and twice with dielectric-dependent PBE0, 6 runs (112 atoms): 520 to 586 s each on 16 vCPUs (Intel Xeon).", "melt and quench of the insulator on the channel with PET-MAD, 10 runs (286 atoms): 770 to 1,953 s each on 16 vCPUs (AMD EPYC, Intel Xeon).", "r²SCAN relaxation of the stack in the DFT code, 10 runs (382 atoms): 213 to 625 s each on 16 vCPUs (Intel Xeon)."]}